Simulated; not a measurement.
{"formula": "C8H4ClF3N4", "space_group": "P2_12_12_1", "property": "orbital make-up of the electronic states", "method": {"name": "r²SCAN+rVV10, with Löwdin's projections of the states", "program": "our DFT code", "known_error": "In our tests on 61 crystals, our DFT code and VASP agreed within 0.05 eV on a centre and 1 point on a share nine times in ten, but another choice of orbitals often changes a share by 10 to 60% of itself, and typically moves a centre by 0.1 eV, or by 0.3 for an early metal's d and 0.7 for a metal's p."}, "notes": ["Our DFT code projects the states on free atoms' orbitals, made orthogonal by Löwdin's method, and our own script averages over energy, so counts and shares are approximate.", "A shell's centre is the mean energy of the middle 80% of its filled states, over all its element's atoms, and its marks are the means around their 10% and 90% points. Its count includes its share of the bonds, so a formally empty shell has one too.", "Energies are from the valence-band top, and states are counted down to −12 eV. A shell may have gaps between its marks, so its centre is a mean and needn't be a level. Weight in a distant band can pull a mark far out, and the centre too.", "The shares of the highest filled and the lowest empty state are means over any states that are degenerate with them. Those within 0.3 eV can differ, since a flatter band nearby can outweigh that state.", "The rest of the states lies in shells that aren't named, such as most elements' outer s, or in no orbital, as between the atoms.", "The remaining notes are on the crystal's structure and ground state.", "In a crystal of molecules, the gap in r²SCAN+rVV10 was typically 35 to 45% narrower than by G₀W₀ in our tests."], "caution": "Some of these results are doubtful; see the notes after them.", "values": {"filled_shells": {"C 2p": {"electrons_per_atom": 2.4, "centre_eV": -5.18, "lower_mark_eV": -9.6, "upper_mark_eV": -0.6}, "H 1s": {"electrons_per_atom": 0.7, "centre_eV": -5.94, "lower_mark_eV": -10.0, "upper_mark_eV": -3.6}, "N 2p": {"electrons_per_atom": 3.4, "centre_eV": -3.83, "lower_mark_eV": -9.7, "upper_mark_eV": -0.4}, "Cl 3p": {"electrons_per_atom": 5.0, "centre_eV": -2.67, "lower_mark_eV": -6.1, "upper_mark_eV": -1.1}, "F 2p": {"electrons_per_atom": 5.1, "centre_eV": -5.53, "lower_mark_eV": -9.1, "upper_mark_eV": -3.8}}, "shares_within_0.3_eV_of_the_valence_band_top_percent": {"C 2p": 61, "N 2p": 36, "Cl 3p": 1, "F 2p": 1, "the rest": 1}, "shares_within_0.3_eV_of_the_conduction_band_bottom_percent": {"C 2p": 64, "N 2p": 31, "the rest": 4}, "shares_of_the_highest_filled_state_percent": {"C 2p": 55, "N 2p": 41, "Cl 3p": 2, "F 2p": 2, "the rest": 1}, "shares_of_the_lowest_empty_state_percent": {"C 2p": 64, "N 2p": 31, "Cl 3p": 1, "F 2p": 1, "the rest": 4}}, "structure": {"cell": {"a": 5.567, "b": 7.754, "c": 20.761}, "sites": [["C", "4a", -0.0021, 0.0541, 0.3396], ["C", "4a", 0.0201, 0.5829, 0.7881], ["C", "4a", 0.0204, 0.4166, 0.8161], ["C", "4a", 0.0262, 0.8668, 0.1137], ["C", "4a", 0.0778, 0.2016, 0.3817], ["C", "4a", 0.1726, 0.9154, 0.6433], ["C", "4a", 0.2618, 0.445, 0.457], ["C", "4a", 0.2193, 0.8238, 0.9198], ["H", "4a", 0.1435, 0.6359, 0.7533], ["H", "4a", 0.1294, 0.9476, 0.9194], ["H", "4a", 0.1455, 0.3138, 0.8071], ["H", "4a", 0.2459, 0.819, 0.6118], ["N", "4a", 0.0662, 0.4864, 0.4253], ["N", "4a", 0.1582, 0.179, 0.6904], ["N", "4a", 0.1216, 0.7034, 0.9573], ["N", "4a", 0.2238, 0.9241, 0.1482], ["Cl", "4a", 0.1129, 0.3911, 0.0026], ["F", "4a", 0.0155, 0.089, 0.2764], ["F", "4a", 0.1391, 0.9146, 0.3499], ["F", "4a", 0.2275, 0.5007, 0.1484]], "relaxed_in": "r²SCAN+rVV10", "starting_structure": "a measured one from the Crystallography Open Database"}, "ground_state": {"method": "r²SCAN+rVV10", "program": "our DFT code", "energy_above_hull_meV_per_atom": 302, "magnetic_order": "none"}, "notes_on_the_results": {"notes": ["What a shell has below the lowest energy that is counted, as in the 2s bands of N, O and F, is left out, so its count can be short. That limit may run through a band here, so the marks and centres of H 1s may depend on it."]}, "run_times": {"this_property": ["Our DFT code, r²SCAN+rVV10 single point with density of states (80 atoms, 60 k-points, 210-point k-mesh for the density of states): 7.7 min on 16 vCPUs (Intel Xeon)."]}}